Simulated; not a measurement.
{"formula": "Fe0.75Pb0.25Pt3", "space_group": "Pm-3m", "property": "random alloy", "of": {"alloy": "Fe1-xPbxPt3", "x": 0.25}, "method": {"name": "r²SCAN on a special quasirandom cell of 64 atoms, at 0 K and without the entropy of mixing", "program": "The DFT code, and icet 4.0 for the arrangement", "known_error": "We have no test on such alloys, and in our tests on eight alloys of two metals, the mixing energy missed the measured or fitted one by 17 meV per atom on average, and by 48 in Cu–Au."}, "notes": ["In our tests on metals, r²SCAN made strong magnets' moments 14% too large on average, and gave moments to many that have no magnetic order, which can also shift a mixing energy.", "Spin–orbit coupling is left out, though it is strong on Pt, and can change or remove the moments, and with them the order and any gap.", "The cell holds only 4 Pb atoms, so it is a rough stand-in for a random alloy.", "The distances are means over each shared site's 12 nearest atoms.", "The formation energy is relative to ferromagnetic bcc Fe, fcc Pb and fcc Pt.", "r²SCAN puts the magnetic metals Cr, Fe and Co too low in energy beside many of their compounds, so one that has been made can seem unstable, most of all where that element is among its competing phases. In our tests, the formation energies of CoSb, Co₂P, Zr₂Co, HfCo₂, FeGe, FeSi and Cr₃Si lay about 0.1 to 0.2 eV per atom above measured ones, but those of Pt's alloys with Cr or Fe (CrPt₃, FePt, FePt₃ and Fe₃Pt) lay about as far below."], "structure": {"cell": {"a": 3.942}, "sites": [[{"Fe": 0.75, "Pb": 0.25}, "1a", 0, 0, 0], ["Pt", "3c", 0, 0.5, 0.5]], "relaxed_in": "r²SCAN", "starting_structure": "one between the relaxed FePt3 and Pt3Pb, both begun in the structure of FePt3, which is a measured one from the Crystallography Open Database"}, "values": {"mixing_energy_meV_per_atom": 20.8, "interaction_parameter_eV_per_shared_site": 0.443, "formation_energy_eV_per_atom": -0.233, "net_spin_moment_μB_per_atom": null, "mean_sizes_of_spin_moments_in_atomic_spheres_μB": {"Fe": 3.64, "Pt": 0.11}, "density_g_per_cm3": 18.41, "volume_Å3_per_atom": 15.31, "volume_above_vegards_law_percent": 0.4, "mean_nearest_neighbour_distances_Å": {"Fe–Pt": 2.76, "Pb–Pt": 2.86}}, "ground_state": {"method": "r²SCAN", "program": "dft", "energy_above_hull_meV_per_atom": 39}, "notes_on_the_results": {"notes": ["Among measured and predicted phases the hull is of FePt3 (Pm-3m), FePt5 (Cmmm) and PtPb (P6_3/mmc), and lies 18 meV per atom below the end members in this structure, from which the mixing energy is taken.", "The mixing energy takes the end members on the cell's own k-points, and would be 21.1 meV per atom with them on their usual meshes. In our tests on small cells of metals, the k-points left errors of up to 4 meV per atom in the mixing energy.", "The cell's spins were started in the antiferromagnetic order that was found for FePt3. No other start was tried, so a lower state may exist, and a real alloy's spins may be disordered. The mixing energy is taken from each end member's own lowest state, which for Pt3Pb has no moments.", "The cell's net moment of 0.18 μB per atom doesn't count as a value, since it depends on how this one arrangement shares the atoms between the two directions of spin.", "The structure is the supercell's average, in FePt3's symmetry, and the atoms lie up to 0.15 Å from its sites. A learned potential took the relaxation's first steps, and DFT finished it."]}, "run_times": {"this_property": ["r²SCAN single point, 9 runs: from 4 s (4 atoms, 686 k-points, light settings) to 11 s (8 atoms, 432 k-points, spin-polarised, light settings) on 4 vCPUs, summing to 79 s.", "r²SCAN single point, 3 runs (spin-polarised): from 13 s (16 atoms, 256 k-points, light settings) to 81 s (16 atoms, 864 k-points) on 16 vCPUs, summing to 2.0 min.", "r²SCAN relaxation (4 atoms, 686 k-points, spin-polarised, 5 steps): 7 s on 4 vCPUs (AMD EPYC).", "r²SCAN relaxation, 3 runs (spin-polarised, 5 steps): from 15 s (4 atoms, 3,456 k-points) to 44 s (8 atoms, 300 k-points) on 16 vCPUs, summing to 90 s.", "r²SCAN single point (4 atoms, 686 k-points, spin-polarised, light settings): 10 s on 4 vCPUs (AMD EPYC).", "r²SCAN single point with band energies (8 atoms, 1,728 k-points, bands at 175 k-points, spin-polarised): 30 s on 16 vCPUs (AMD EPYC).", "r²SCAN single point with density of states (8 atoms, 144 k-points, 1,152-point k-mesh for the density of states, spin-polarised): 19 s on 4 vCPUs (AMD EPYC).", "r²SCAN+SOC single point with density of states (8 atoms, 144 k-points, 1,152-point k-mesh for the density of states): 2.0 min on 16 vCPUs (Intel Xeon).", "The learned potential PET-MAD, first guess at the structure, which DFT may not use (4 atoms): 10 s on 4 vCPUs (AMD EPYC).", "r²SCAN single point, 6 runs: from 5 s (4 atoms, 686 k-points, light settings) to 29 s (8 atoms, 1,000 k-points, spin-polarised) on 4 vCPUs (AMD EPYC), summing to 63 s.", "r²SCAN single point (64 atoms, 5×5×5 k-mesh, spin-polarised): 13 min on 16 vCPUs (AMD EPYC).", "r²SCAN relaxation, 2 runs (4 atoms): 7 s (9×9×9 k-mesh, 5 steps) and 11 s (3,456 k-points, 2 steps) on 4 vCPUs (AMD EPYC).", "r²SCAN relaxation (64 atoms, 48 k-points, spin-polarised, 4 steps): 6.7 min on 16 vCPUs (AMD EPYC).", "r²SCAN single point with band energies, 3 runs (4 atoms, 686 k-points): from 5 s (bands at 5 k-points) to 13 s (bands at 385 k-points) on 4 vCPUs (AMD EPYC), summing to 27 s.", "The learned potential PET-OMat, relaxations of the shaken end members, with the choice of their supercell (64 atoms): 21 s on 4 vCPUs (AMD EPYC).", "icet and the learned potential PET-OMat, search for a special quasirandom structure, and its relaxation to start DFT from (64 atoms): 21 s on 4 vCPUs (AMD EPYC).", "Together these used 7.1 vCPU-hours.", "Of these, the runs added for a random alloy's supercell (methods run: r²SCAN, a learned potential) used 6.5 vCPU-hours.", "A calculation may also rest on runs that weren't added for it.", "Its runs, timed or not, include those on its pure end members."]}}